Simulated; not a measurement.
{"formula": "Y2Ir4ZnSn3", "space_group": "P-4m2", "property": "Mössbauer parameters", "of": {"nucleus": "119Sn"}, "method": {"name": "r²SCAN", "program": "dft", "known_error": "In our tests its isomer shifts missed 27 measured ones by 0.12 mm/s on average, and its splittings were typically a quarter off, and too large for tin(II)."}, "notes": ["The parameters are for atoms at rest. Velocities are for the γ ray of 23.87 keV. The splitting has the sign of eQVzz, for the excited level's tabulated quadrupole moment Q of −132 mb (Stone, IAEA, INDC(NDS)-0833, 2021). A site's number counts its element's sites in the structure's order.", "The isomer shift is against CaSnO₃ or SnO₂, from the density at the nucleus by a straight line that is fitted to the measured shifts of 27 sites. How well it ranks similar crystals hasn't been tested.", "Spin–orbit coupling is left out, which can move the gradients at and beside Ir and Sn. In our tests it moved some heavy elements' by next to nothing, and Bi's in Bi₂Se₃ by over half."], "structure": {"cell": {"a": 4.262, "c": 11.116}, "sites": [["Y", "2g", 0, 0.5, 0.2537], ["Ir", "1a", 0, 0, 0], ["Ir", "1b", 0.5, 0.5, 0], ["Ir", "2g", 0, 0.5, 0.6361], ["Zn", "1c", 0.5, 0.5, 0.5], ["Sn", "1d", 0, 0, 0.5], ["Sn", "2g", 0, 0.5, 0.8663]], "relaxed_in": "r²SCAN", "starting_structure": "a guess, made by putting other elements into a known structure and scaling its cell"}, "values": {"sites": {"Sn1": {"isomer_shift_mm_per_s": 1.51, "quadrupole_splitting_mm_per_s": 0.43, "Vzz_1e21_V_per_m2": -5.24, "asymmetry": 0, "Vzz_axis": "along c"}, "Sn2": {"isomer_shift_mm_per_s": 1.41, "quadrupole_splitting_mm_per_s": 0.67, "Vzz_1e21_V_per_m2": -8.09, "asymmetry": 0.02, "Vzz_axis": "along c (towards a neighbouring Ir)"}}, "mean_isomer_shift_mm_per_s": 1.44}, "ground_state": {"method": "r²SCAN", "program": "dft", "energy_above_hull_meV_per_atom": 106, "magnetic_order": "none"}, "notes_on_the_results": {"notes": ["By Löwdin's projections, Sn1's valence shell holds 1.42 s and 3.04 p electrons, of which the p orbital along the axis of Vzz holds 1.01 electrons, and the two across it 1.01 each on average; Sn2's valence shell holds 1.34 s and 2.97 p electrons, of which the p orbital along the axis of Vzz holds 1.00 electrons, and the two across it 0.99 each on average. These counts move charge from anions to cations, so they compare only between sites with like neighbours, and to about 0.03 electron. In our tests an imbalance of under 0.2 electron followed the gradient poorly. In a few test crystals an s electron was worth about +3.6 mm/s of shift, and a p electron −0.4."]}, "run_times": {"this_property": ["r²SCAN single point with electric field gradients, 2 runs (10 atoms): 27 s (968 k-points) and 32 s (1,960 k-points) on 16 vCPUs (Intel Xeon).", "r²SCAN single point (10 atoms, 432 k-points): 92 s on 4 vCPUs (Intel Xeon).", "Together these used 22 vCPU-minutes."]}}